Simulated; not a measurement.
{"formula": "USbSe4", "space_group": "C2/m", "property": "electric field gradients and quadrupole couplings", "method": {"name": "r²SCAN+rVV10", "program": "dft", "known_error": "In our tests on 74 crystals, none a known magnet or with a U, 83 quadrupole couplings lay typically 10% from the measured ones, but small ones can be far off, and in four salts with nearly degenerate d orbitals Fe's Mössbauer splittings were mostly 1.6 to 3 times too large."}, "notes": ["The gradients are for atoms at rest. Vzz is the tensor's principal value of largest size. A coupling is the size of eQVzz/h, for the isotope's tabulated quadrupole moment Q (Stone, IAEA, INDC(NDS)-0833, 2021). A site's number counts its element's sites in the structure's order.", "Spin–orbit coupling is left out, which can move the gradients at and beside U and Sb. In our tests it moved some heavy elements' by next to nothing, and Bi's in Bi₂Se₃ by over half.", "The gradients are those of the magnetic state, whose order, uneven filling of the orbitals or slight distortion can give a site a gradient or an asymmetry that the structure's symmetry forbids. Where it makes a site's atoms differ, the largest is given. An NQR line leaves out the hyperfine field of that order, which would split it.", "The remaining notes are on the crystal's structure and ground state.", "A partly filled 5f shell has several states in r²SCAN, and a calculation can end in one that is up to 0.1 eV per atom above the lowest, with another gap and another ranking of the magnetic orders.", "The ground state's moments on uranium are the spins alone, without the orbital moments that spin–orbit coupling brings. The real moments on uranium, and their order, may be quite different, or they may vanish.", "r²SCAN puts the filled 5f levels of uranium too high and the empty ones too low, so the real gap may be much wider than r²SCAN's.", "With spin–orbit coupling a gap in r²SCAN+rVV10 is usually too narrow, so it needn't be nearer the real one than the gap without.", "r²SCAN+rVV10 can choose the wrong magnetic order, or give one to a crystal that really has none."], "values": {"sites": {"U": {"Vzz_1e21_V_per_m2": null}, "Sb": {"Vzz_1e21_V_per_m2": 5.92, "asymmetry": 0.57, "Vzz_axis": "along c", "isotope": "121Sb", "quadrupole_coupling_size_MHz": 77.8, "highest_NQR_line_MHz": 22.1}, "Se1": {"Vzz_1e21_V_per_m2": -16.1, "asymmetry": 0.1}, "Se2": {"Vzz_1e21_V_per_m2": 14.1, "asymmetry": 0.06}}}, "structure": {"cell": {"a": 14.051, "b": 4.1, "c": 7.077, "beta": 120.18}, "sites": [["U", "2a", 0, 0, 0], ["Sb", "2d", 0, 0.5, 0.5], ["Se", "4i", 0.1257, 0, 0.8076], ["Se", "4i", 0.3748, 0, 0.7163]], "relaxed_in": "r²SCAN+rVV10", "starting_structure": "a calculated one from the Alexandria database"}, "ground_state": {"method": "r²SCAN+rVV10", "program": "dft", "energy_above_hull_meV_per_atom": 52, "magnetic_order": "antiferromagnetic"}, "notes_on_the_results": {"notes": ["In 10²¹ V/m², Vzz comes out as +19.5 (asymmetry 0.20) at U. That isn't given as a value, since the f shell may be partly filled, and this calculation can't be relied on for which of its orbitals are filled.", "By Löwdin's projections, Sb's p orbital along the axis of Vzz holds 0.75 electrons, and the two across it 0.81 each on average. These counts move charge from anions to cations, so they compare only between sites with like neighbours, and to about 0.03 electron. In our tests an imbalance of under 0.2 electron followed the gradient poorly."]}, "run_times": {"this_property": ["r²SCAN+rVV10 single point with electric field gradients (12 atoms, 144 k-points, spin-polarised): 38 s on 16 vCPUs (AMD EPYC).", "r²SCAN+rVV10 single point (12 atoms, 144 k-points, spin-polarised): 2.2 min on 16 vCPUs (Intel Xeon).", "Together these used 45 vCPU-minutes."]}}